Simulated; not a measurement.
{"formula": "ScPdGa5", "space_group": "P4/mmm", "property": "optical response and colour of a metal", "method": {"name": "r²SCAN", "program": "dft", "known_error": "In our tests on 21 metals, its reflectance near 633 nm missed the measured one by 4 percentage points in the median, but by 19 to 28 in copper, TiN and AuAl₂, and in an earlier test by 38 in VN."}, "notes": ["The spectrum is that of independent particles, without local fields or spin–orbit coupling. The free electrons' damping isn't calculated, but taken as 0.1 eV. The transitions between bands are smeared by 0.1 eV, and their lifetimes, which would smooth peaks and dips, are left out.", "A reflectance is a flat surface's at normal incidence, and the colour is that of its mirror reflection in daylight. They and ε are means over polarisations. The film is free-standing and has that mean ε, and the sunlight is AM1.5G. The sphere is far smaller than the wavelength, and a value for a range is a mean over photon energy.", "The lowest plasmon is taken as the first energy at which ε₁ rises through zero with an ε₂ under 2, or under 5 if that zero is sharp. The strongest peak of energy loss can lie far higher. Over 8 eV ε₁ often grazes zero, so the plasmon can be many eV wide, and another zero could have counted. Its energy hasn't been tested against measurement."], "values": {"unscreened_plasma_energy_of_free_electrons_eV": 5.99, "least_unscreened_plasma_energy_over_polarisations_eV": 4.15, "polarisation_of_plasmon_and_onset": "across c", "lowest_plasmon_eV": 14.48, "interband_onset_eV": null, "reflectance_percent": {"450 nm": 63, "550 nm": 62, "633 nm": 62, "650 nm": 62}, "permittivity_at_633_nm": {"ε1": -1.8, "ε2": 30}, "interband_ε2": {"0.5 eV": 47, "0.75 eV": 31, "1 eV": 27, "1.25 eV": 26, "1.5 eV": 25, "2 eV": 29, "3 eV": 14, "5 eV": 8.6}, "plasmonic_quality_−ε1/ε2_at_633_nm": 0.06, "colour_CIELAB": {"L*": 83, "a*": -1, "b*": 0, "C*": 1}, "sunlight_absorbed_by_an_opaque_piece_percent": 35, "daylight_through_a_10_nm_film_percent": 15, "width_of_hyperbolic_range_eV": 0.0, "absorption_of_a_small_sphere_in_water_um2_per_um3": {"400 to 700 nm": 13, "700 to 1350 nm": 4.5}, "mean_interband_ε2_from_800_to_2500_nm": 29}, "structure": {"cell": {"a": 4.263, "c": 6.612}, "sites": [["Sc", "1a", 0, 0, 0], ["Pd", "1b", 0, 0, 0.5], ["Ga", "1c", 0.5, 0.5, 0], ["Ga", "4i", 0, 0.5, 0.2878]], "relaxed_in": "r²SCAN", "starting_structure": "a calculated one from the Alexandria database"}, "ground_state": {"method": "r²SCAN", "program": "dft", "energy_above_hull_meV_per_atom": 0, "magnetic_order": "none"}, "notes_on_the_results": {"notes": ["The free electrons' plasma energy is 5.99 eV (6.7 across c and 4.1 along c). The plasmon is given for light polarised across c, where the crystal conducts best. With the transitions between bands, the lowest plasmon lies at 14.48 eV, where that polarisation's ε₁ rises through zero and ε₂, with the free electrons' part, is 0.42.", "For light polarised across c, the ε₂ of the transitions between bands is already over 1 at 0.3 eV, the lowest energy that is looked at, so no onset is given. A clear window, in which it stays under 1 just above the plasmon, is looked for only where the plasmon lies under 5 eV.", "At 633 nm, by axis, ε is −6.3 + 25i across c and 7.3 + 40i along c.", "The absorption of a small sphere of it in water has no strong, clear peak between 0.5 and 5 eV, but rises to 59 μm² per μm³ by 5 eV. The sphere's plasmon needs ε₁ near −3.5 and a small ε₂.", "From 0.75 eV to 2.21 eV, ε₁ is negative for one polarisation and positive for another. But to count as hyperbolic it has to be larger in size than ε₂ in both, and no such range is 0.05 eV wide. Within that stretch it comes nearest at 1.44 eV, where ε is −9.5 + 23i across c and 13 + 33i along c."]}, "run_times": {"this_property": ["r²SCAN single point with independent-particle optics (7 atoms, 490 k-points, 245-point k-mesh for the optics, 95 bands, k·p interpolation between the k-points): 48 s on 4 vCPUs (AMD EPYC)."]}}